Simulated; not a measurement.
{"molecule": "Ta(NtBu)(OH)", "what": "The cross section and rate for the ionisation of (tert-butylimido)(hydroxo)tantalum by electrons, with its polarisability, in the gas", "formula": "C4H10NOTa", "ligands": {"NtBu": "tert-butylimido", "OH": "hydroxo"}, "about": "Each species is calculated as one molecule in vacuum, in its lowest form found. Molecules are chosen to fill series, and some have never been made.", "series": ["The ions of M(NtBu)(OH), in the gas", "The ions of Ta(NtBu)X, in the gas", "The ions of Ta(NtBu)(OH)ₙ, in the gas"], "method": {"structure": "The lowest form found of the neutral, a singlet, from starts that the learned potential OrbMol-v2 proposed. It was relaxed in ωB97X-D3(BJ), in PySCF.", "cross_section": "The binary-encounter-Bethe (BEB) model of Kim and Rudd (Phys. Rev. A 50, 3954), a formula with no fitted constant, on the binding and kinetic energies of Hartree–Fock orbitals from PySCF 2.15.1. Those are in def2-TZVP. The level with the largest share (90%) of the orbital that ωB97X-D3(BJ)'s ion lacks is moved to ωB97M-V's vertical ionisation energy, as is any that lies above that, and the others keep Hartree–Fock's energies, which are often too deep. The rates depend strongly on those levels, so they're rougher than the peak. It's the total over all the ions that a collision gives, but leaves out excitation followed by autoionisation. Orbitals of like energies are listed together. Atoms beyond Ne have that basis uncontracted, and SBKJC core potentials, after Huo and Kim (Chem. Phys. Lett. 319, 576). Ionisation from those cores is left out.", "on_G₀W₀'s_levels": "The same sum, on ωB97X-D3(BJ)'s orbitals in that basis, with their binding energies from PySCF's G₀W₀ (density-fitted, by analytic continuation), and with no level moved. Each estimates a band of the photoelectron spectrum, without spin–orbit coupling, though beyond about 20 eV a real band often breaks up into satellites. Levels that DFT puts deeper than 40 eV only keep DFT's energies, and are marked so. A level's make-up is Löwdin's, in the free atoms' orbitals. Each spin has levels of its own, which only roughly stand for the ion's multiplets.", "dipole_and_polarisability": "ωB97M-V without its VV10 term, in PySCF, with all electrons in x2c-TZVPPall and diffuse functions. The polarisability is the electronic part alone, from the dipole in small static fields."}, "checks_against_measurements": ["On 1 measured peak cross section of a transition metal's compound, BEB on Hartree–Fock's levels is off by 0.30 Å² (2.0%), but that is too few to judge. BEB on G₀W₀'s levels is off by 9.7%.", "The rates, and the cross sections away from the peak, aren't checked.", "On 23 measured first photoelectron bands of transition metals' compounds (mostly closed shells), G₀W₀ is off by a mean of 0.25 eV (2.6%) and at most 0.7 eV, which passes the limit of 5% that was set beforehand. Their deeper levels aren't checked.", "On 16 measured polarisabilities (of hydrides, halides, three metallocenes and OsO4), ωB97M-V is off by a mean of 0.31 Å³ (3.6%), which passes the limit of 6% that was set beforehand, as do its trends. It had no case like this one, so this counts as unchecked."], "doubts": ["Some of these results are doubtful; see the notes after them."], "vertical_ionisation_energy_eV": {"ωB97M-V": 6.83, "PBE0-D3(BJ)": 6.62, "r²SCAN-D4": 6.56, "B2GP-PLYP-D3(BJ)": 6.55, "CCSD(T)": 6.8}, "Hartree–Fock_orbitals_[binding_eV,kinetic_eV,electrons]": [[7.8, 23.2, 2, "moved to the ionisation energy"], [10.2, 40.1, 4], [13.0, 33.2, 4], [13.4, 41.0, 2], [13.8, 28.4, 2], [14.4, 54.6, 2], [14.7, 29.5, 1], [14.7, 32.9, 1], [14.7, 40.1, 4], [16.3, 26.8, 4], [16.7, 32.7, 2], [19.1, 52.0, 2], [19.8, 42.8, 2], [25.2, 34.8, 4], [26.4, 47.7, 2], [31.1, 42.3, 2], [35.7, 74.8, 2], [49.2, 47.3, 2], [50.3, 45.8, 4], [88.7, 35.9, 2], [305.4, 435.9, 8], [422.4, 602.0, 2], [559.7, 794.4, 2]], "BEB_cross_section_Å²": {"8 eV": 0.478, "10 eV": 1.26, "12 eV": 2.29, "15 eV": 4.13, "20 eV": 8.26, "30 eV": 14.1, "50 eV": 18.7, "70 eV": 19.7, "100 eV": 19.1, "200 eV": 15.2, "500 eV": 8.92, "1000 eV": 5.42}, "its_peak": {"eV": 72, "Å²": 19.7}, "BEB_rate_coefficient_for_Maxwellian_electrons_m³_per_s": {"kT = 2 eV": {"value": 1.5e-15, "with_the_methods'_highest_and_lowest_ionisation_energies": [1.5e-15, 1.8e-15]}, "kT = 3 eV": {"value": 7.5e-15, "with_the_methods'_highest_and_lowest_ionisation_energies": [7.5e-15, 8.3e-15]}, "kT = 5 eV": {"value": 3.5e-14, "with_the_methods'_highest_and_lowest_ionisation_energies": [3.5e-14, 3.7e-14]}, "kT = 10 eV": {"value": 1.5e-13, "with_the_methods'_highest_and_lowest_ionisation_energies": [1.5e-13, 1.6e-13]}}, "on_G₀W₀'s_levels": {"G₀W₀_levels_[binding_eV,kinetic_eV,electrons,make-up]": [[6.8, 22.1, 2, "56% Ta 6s, 34% Ta 5d"], [9.5, 41.8, 4, "52% N 2p, 24% Ta 5d"], [12.2, 34.0, 4, "62% C 2p, 27% H 1s"], [12.3, 43.9, 2, "36% C 2p, 26% N 2p"], [12.7, 55.1, 2, "83% O 2p"], [13.0, 55.2, 2, "74% O 2p"], [13.1, 30.2, 2, "55% C 2p, 40% H 1s"], [13.9, 27.6, 4, "57% C 2p, 34% H 1s"], [15.2, 27.6, 4, "65% C 2p, 24% H 1s"], [15.4, 34.2, 2, "47% C 2p"], [17.3, 52.1, 2, "52% O 2p"], [17.7, 44.9, 2, "20% C 2p"], [22.3, 35.6, 4, "47% C 2s, 32% H 1s"], [22.7, 48.2, 2, "33% N 2s, 24% C 2s"], [26.5, 42.7, 2, "48% C 2s, 22% N 2s"], [30.7, 75.6, 2, "74% O 2s"], [45.2, 46.3, 6, "97% Ta 5p", "DFT's"], [79.5, 36.4, 2, "97% Ta 5s", "DFT's"], [279.6, 435.5, 8, "99% C 1s", "DFT's"], [391.4, 601.3, 2, "100% N 1s", "DFT's"], [523.4, 793.8, 2, "100% O 1s", "DFT's"]], "BEB_cross_section_Å²": {"8 eV": 0.515, "10 eV": 1.45, "12 eV": 2.62, "15 eV": 5.18, "20 eV": 10.0, "30 eV": 16.5, "50 eV": 21.3, "70 eV": 22.2, "100 eV": 21.4, "200 eV": 16.8, "500 eV": 9.83, "1000 eV": 5.95}, "its_peak": {"eV": 70, "Å²": 22.2}, "BEB_rate_coefficient_for_Maxwellian_electrons_m³_per_s": {"kT = 2 eV": 1.7e-15, "kT = 3 eV": 8.9e-15, "kT = 5 eV": 4.2e-14, "kT = 10 eV": 1.8e-13}, "agreement": "Its first level, at 6.79 eV, is within 1% of ωB97M-V's vertical ionisation energy without its spin–orbit shift. Its peak is 13% above that on Hartree–Fock's levels, and its rate at kT = 3 eV is 19% above theirs."}, "in_ωB97M-V": {"dipole_moment_D": 1.32, "mean_polarisability_Å³": 19.6}, "atoms_in_ωB97X-D3(BJ)_Å": "Ta 0.000 0.000 0.000; C 2.708 -2.603 0.477; C 2.839 -1.119 0.849; C 3.963 -0.464 0.036; C 3.110 -0.969 2.352; N 1.596 -0.449 0.536; H 1.885 -3.067 1.044; H 2.495 -2.710 -0.599; H 3.638 -3.149 0.703; H 3.759 -0.553 -1.042; H 4.040 0.606 0.283; H 4.931 -0.945 0.252; H 3.177 0.096 2.623; H 2.293 -1.421 2.935; H 4.055 -1.463 2.628; O -0.955 -1.361 -0.881; H -0.807 -2.276 -1.130", "notes_on_the_results": {"doubts": ["In ωB97M-V, Ta(NtBu)(OH) is a mixture of spins (⟨S²⟩ is 0.19, against 0.00 for a pure singlet), and no energy is corrected for that."]}, "run_times": ["ωB97X-D3(BJ) relaxations of a neutral species, with its vibrations, and its single points in four functionals and with spin–orbit coupling, and its ions at that structure, its Hartree–Fock orbitals and its dipole in small fields, in PySCF (17 atoms): 2,589 s on 8 vCPUs (Intel Xeon).", "ωB97X-D3(BJ) single points of a neutral and its cation, with the neutral's Hartree–Fock orbitals and G0W0 levels, in PySCF (17 atoms): 308 s on 8 vCPUs (AMD EPYC)."]}